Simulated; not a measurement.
{"film": "amorphous In–Zn oxide (In:Zn = 2:1)", "defect": "an added O₂ molecule", "series": "O₂ molecules in amorphous In–Zn oxide (In:Zn = 2:1), from site to site", "method": "Plane-wave PAW DFT in our DFT code, at the one k-point (¼, ¼, ¼) and at the film's own fixed lattice. r²SCAN found the structures, with the middle of a smooth cutoff at 330 eV in the searches and then at 540 eV. HSE06, DD-PBE0 and HISS are single points at those structures, at 510 eV. DD-PBE0 has 1/ε∞ = 0.246 of exact exchange, by the film's calculated ε∞, and HISS is a double range-separated hybrid. An even number of electrons was relaxed without spin, and then tested for a lower magnetic state in r²SCAN, but not in the hybrids. \"HSE06, relaxed\" is no single point, but has each structure converged again in HSE06. At each charge DFT relaxed starting structures about the site. Where a first round of those gave a form of the wanted sort, with an even number of electrons, a learned potential proposed more. The lowest form of that sort was taken, which needn't be the lowest in the cell. Where hops were searched, it then settled, step by step, into any lower minimum that it reaches with its charge kept, either over less than 0.2 eV or, if that minimum is no hop away, by a way no higher than its lowest hop. The film wasn't annealed about it. The two added O stay bonded: as a molecule at 0, a superoxide at −1 and a peroxide at −2. Unlike other even forms, the molecule was relaxed with spin, as a triplet, and has to keep at least 1.4 of its spin of 2 on its own atoms. Two separate added O may lie lower, and so may the charge −4, as two oxide ions. The first starts lay within about 3.5 Å of the chosen O, and were followed wherever they relaxed to. No dispersion correction was added, which would lower a molecule's energy in the film. Its turning and rattling are treated as harmonic vibrations, which is crude in a wide void. A formation energy has the Fermi level at the same method's conduction edge, counts O from ½O₂ at rest, and has Kumagai and Oba's correction for a charge's images. A level (q/q′) is the Fermi level at which those charges' lowest forms tie. Unless they say otherwise, levels are counted from the same method's conduction edge in the perfect cell, with its atoms at rest, so a positive one is in the band. The valence edge is that cell's highest filled level, and a level under it means that the holes would rather be in the band. Two charges' forms may lie at different places, and what is calculated from both then includes the energy of that move. The edges are from a 2×2×2 mesh through Γ. Electrons that spread over more than a quarter of the atoms are the band's, and give no value. Atoms' charges and spins, lengths and harmonic wavenumbers are r²SCAN's, the last with all but the defect's own atoms held. A free energy adds the ideal gases, those atoms' modes and an O₂'s spin states, less the chosen O's three modes for each O of the film that those atoms include or replace, and no other change in the film's vibrations or edges. To see whether the glass itself had relaxed, each of r²SCAN's forms was undone and relaxed, which can miss a gain. A form one hop away wasn't, and may include one. It's the end of a hop that was recorded, and others may end lower. In, Ga and Zn count as bonded to O, F or N within 2.65, 2.35 and 2.5 Å, and to Cl within 0.35 more. Two anions are bonded within 2.1 Å, or 2.3 with Cl. A metal's count of O leaves out an added O₂. Its bond to O is broken or made if it passes that length by 0.15 Å on both sides. Coordinates are in Å from the middle of the defect's anions, or from the O that has most of a lone hole, as are a form's distances to the chosen site and to other forms. The film's change leaves out any atom that is added or taken out, with its bonds.", "film's_making": "The film is modelled by 8 cubic, periodic and stoichiometric cells of 168 atoms, with no surface and no hydrogen of their own. A learned potential cooled each from a melt, at 30 K/ps from 1,900 to 700 K, at no pressure. Most compositions were cooled more slowly, but those like this one then tend to crystallise. r²SCAN relaxed the cells to zero pressure, though a cube keeps a shear stress of about 1 GPa, and aged them: it put a vacancy (neutral, and +2) or a proton at each O, or a hydride beside each metal atom, relaxed, undid that and relaxed again, and kept any form that was over 0.04 eV lower with no O–O or metal–metal bond. A wider search can still find lower ones. A sputtered or ALD film isn't made so, and its structure may differ.", "known_errors": "At 30 sites of ten such defects in three compositions, r²SCAN's search was repeated with up to twice the starts and other random shakes. Of their 55 forms, 51 kept their energy within 0.05 eV. The other four differed by 0.3 to 0.5 eV (20 to 35% of r²SCAN's mean gap), two each way, so a search can miss a lower form. In cells four times as large, relaxed again in r²SCAN at the lower cutoff and with no new search, 55 formation energies moved by 0.13 eV, and 39 levels by 0.12 (root mean squares; both about 9% of that gap). Those of charged added O, of two holes and of two trapped electrons moved by up to 0.5. At the same structures, 16 r²SCAN levels differed in VASP by 0.04 eV, and 47 formation energies by 0.08 (root mean squares; 3 and 6% of that gap). From each method's conduction edge, 27 two-electron levels of added O, and of N, F or Cl in an O's place, lay on average 0.60 eV higher in r²SCAN than in the RPA with G₀W₀'s edge, and 0.42 higher in HSE06 (20 and 14% of G₀W₀'s gap). DD-PBE0's and HISS's differed from the RPA's by 2 and 4% of it (root mean squares).", "lab_check": "No energy or level of this defect in an amorphous film was compared with a measurement, so those and their trends with composition are unchecked. We found no sound measured energy of a peroxide of In, Ga or Zn. In crystals, the enthalpies of making Li₂O₂, SrO₂ and BaO₂ from their metals' oxides and O₂ were compared with measured ones, at 298 K and with r²SCAN's harmonic modes. HSE06's were too high by 0.29 eV for each added O (a root mean square; 49% of their size), which misses our bar of 0.2 eV, DD-PBE0's by 49%, HISS's by 41% and r²SCAN's by 27%. HSE06's changes between metals were off by 17% of the measured changes, within our bar of 50%. HSE06's gap of amorphous InGaZnO₄ is 21% under measured ones, and DD-PBE0's and HISS's are 8 to 9% over.", "cell": {"atoms": "In48 Zn24 O96", "side_Å": 13.08, "film's_density_g/cm³": 6.48}, "site": "cell 8, site 117, an O that was chosen beside its cell's widest void", "cell's_gap_eV": {"r²SCAN": 0.83, "HSE06": 1.89, "DD-PBE0": 2.54, "HISS": 2.77, "HSE06, relaxed": 1.99}, "calculated_static_permittivity_in_the_correction": 14.2, "charges": [{"charge": "0", "starting_structures": "37, of which 5 shared their charge with a band, or had another spin on the molecule", "it_is": "a triplet O₂ molecule", "bonds": ["O–O at 1.204 Å"], "its_anions": [{"atom": "O", "its_metals_(and_how_many_O_each_has)": "none", "Bader_charge_e": -0.08, "spin": 0.9}, {"atom": "O", "its_metals_(and_how_many_O_each_has)": "none", "Bader_charge_e": -0.07, "spin": 0.88}], "from_the_chosen_site_Å": 2.07, "film's_change": {"furthest_move": "In by 1.41 Å", "move_over_0.5_Å": "1 In and 1 O", "bonds_broken": "1 In–O", "bonds_made": "3 In–O"}, "its_own_atoms'_wavenumbers_cm⁻¹": [1560, 233, 199, 168, 168, 136], "formation_energy_eV": {"r²SCAN": 1.03, "HSE06": 1.57, "DD-PBE0": 1.55, "HISS": 1.53, "HSE06, relaxed": 1.54}, "to_add_for_a_free_energy_eV": {"against": "0.2 bar of O₂", "100 °C": 0.66}}, {"charge": "−1", "starting_structures": "14, of which 2 shared their charge with a band, or had another spin on the molecule", "it_is": "a superoxide ion", "bonds": ["O–O at 1.331 Å"], "its_anions": [{"atom": "O", "its_metals_(and_how_many_O_each_has)": "Zn at 2.33 Å (4 O)", "Bader_charge_e": -0.32, "spin": 0.54}, {"atom": "O", "its_metals_(and_how_many_O_each_has)": "Zn at 2.00 Å (3 O), In at 2.27 Å (5 O)", "Bader_charge_e": -0.49, "spin": 0.38}], "from_the_chosen_site_Å": 5.07, "film's_change": {"furthest_move": "O by 2.84 Å", "move_over_0.5_Å": "5 O and 1 Zn", "bonds_broken": "1 In–O and 3 Zn–O", "bonds_made": "7 In–O and 2 Zn–O"}, "atoms_within_3.5_Å_xyz": "O -0.43 0.45 0.24; O 0.43 -0.45 -0.24; Zn -0.42 -1.80 -1.43; In 2.57 0.21 -0.62; Zn 0.57 2.38 1.05; O 1.94 2.19 -0.40; O 2.72 0.53 1.56; In -0.93 -2.59 1.68; O -0.66 -0.87 -3.07; O -0.16 1.77 2.75; O 0.50 -1.65 2.80; O -1.64 -2.84 -0.27; O -3.02 1.70 0.40; Zn -0.61 -0.12 3.43; In -1.89 2.75 -1.06", "its_own_atoms'_wavenumbers_cm⁻¹": [1146, 463, 233, 214, 170, 110], "formation_energy_eV": {"r²SCAN": 0.53, "HSE06": 0.76, "DD-PBE0": 0.46, "HISS": 0.14, "HSE06, relaxed": 0.71}, "of_which_the_images'_correction_in_r²SCAN_eV": 0.06, "to_add_for_a_free_energy_eV": {"against": "0.2 bar of O₂"}}, {"charge": "−2", "starting_structures": "49", "it_is": "a peroxide ion", "bonds": ["O–O at 1.502 Å"], "its_anions": [{"atom": "O", "its_metals_(and_how_many_O_each_has)": "Zn at 2.12 Å (3 O), Zn at 2.12 Å (4 O)", "Bader_charge_e": -0.7}, {"atom": "O", "its_metals_(and_how_many_O_each_has)": "Zn at 1.94 Å (3 O), In at 2.26 Å (5 O)", "Bader_charge_e": -0.73}], "from_the_chosen_site_Å": 5.09, "film's_change": {"furthest_move": "O by 2.68 Å", "move_over_0.5_Å": "6 O and 2 Zn", "bonds_broken": "2 In–O and 4 Zn–O", "bonds_made": "6 In–O and 1 Zn–O"}, "atoms_within_3.5_Å_xyz": "O -0.50 0.55 0.07; O 0.50 -0.55 -0.07; Zn -0.21 -1.65 -1.51; Zn 0.54 2.21 0.90; Zn -2.33 0.22 1.09; In 2.56 0.18 -0.64; O 2.00 2.16 -0.47; In -0.59 -2.49 1.54; O -1.45 -2.78 -0.38; O -0.02 1.83 2.71; O 2.88 0.60 1.50; O -0.49 -0.79 -3.18; O 0.74 -1.60 2.82; O -1.93 -0.95 2.54; Zn -0.41 -0.08 3.39; O -2.87 1.84 0.26", "its_own_atoms'_wavenumbers_cm⁻¹": [818, 484, 375, 280, 278, 173], "highest_filled_Kohn–Sham_level,_where_it's_over_the_valence_edge_and_lies_at_the_defect,_from_the_conduction_edge_eV": {"r²SCAN": -0.49, "HSE06, relaxed": -1.52}, "formation_energy_eV": {"r²SCAN": 0.41, "HSE06": 0.57, "DD-PBE0": -0.03, "HISS": -0.47, "HSE06, relaxed": 0.48}, "of_which_the_images'_correction_in_r²SCAN_eV": 0.32, "to_add_for_a_free_energy_eV": {"against": "0.2 bar of O₂"}}], "between_the_charges'_forms_in_r²SCAN_Å": {"0 and −1": 6.8, "0 and −2": 6.9, "−1 and −2": 0.2}, "levels_from_the_conduction_edge_eV": {"(0/−2)": {"r²SCAN": -0.31, "HSE06": -0.5, "DD-PBE0": -0.79, "HISS": -1.0, "HSE06, relaxed": -0.53}, "(0/−1)": {"r²SCAN": -0.5, "HSE06": -0.8, "DD-PBE0": -1.09, "HISS": -1.4, "HSE06, relaxed": -0.83}, "(−1/−2)": {"r²SCAN": -0.12, "HSE06": -0.2, "DD-PBE0": -0.49, "HISS": -0.61, "HSE06, relaxed": -0.24}}, "correlation_energy_U,_the_second_electron's_level_less_the_first's_eV": {"r²SCAN": 0.38, "HSE06": 0.61, "DD-PBE0": 0.6, "HISS": 0.79, "HSE06, relaxed": 0.59}, "stablest_of_these_charges_at_the_conduction_edge,_before_any_hop": {"r²SCAN": "−2", "HSE06": "−2", "DD-PBE0": "−2", "HISS": "−2", "HSE06, relaxed": "−2"}, "those_methods_agree_on_it": true, "note_on_the_runs": "A run of rough relaxations has up to four, with the time of all and the steps of the longest.", "run_times": ["rough r²SCAN relaxations of a search, in our DFT code, 10 runs (170 atoms): 491 to 3,875 s each on 8 vCPUs (AMD EPYC, Intel Xeon).", "rough r²SCAN relaxations of a search, in our DFT code, 36 runs (168 to 170 atoms): 63 to 2,377 s each on 4 vCPUs (AMD EPYC, Intel Xeon).", "relaxations with a learned potential, and not DFT, 2 runs (170 atoms): 8 to 11 s each on one shared H100.", "r²SCAN relaxation and single point, in our DFT code (170 atoms): 500 s on 16 vCPUs (AMD EPYC).", "single points in HSE06, DD-PBE0, HISS, with the search for lower states, in our DFT code, 3 runs (170 atoms): 43 to 227 s each on one H100.", "HSE06 relaxation and single point, in our DFT code, 3 runs (170 atoms): 28 to 94 s each on one H100.", "r²SCAN force constants by finite differences, in our DFT code, 4 runs (168 to 170 atoms): 314 to 1,223 s each on 8 vCPUs (AMD EPYC).", "r²SCAN relaxation and single point, in our DFT code, 3 runs (168 to 170 atoms): 260 to 623 s each on 8 vCPUs (AMD EPYC, Intel Xeon).", "the molecule O₂ in each method, in our DFT code (2 atoms): 246 s on 8 vCPUs (AMD EPYC).", "single points in HSE06, DD-PBE0, HISS, with the search for lower states, in our DFT code (168 atoms): 52 s on one H200.", "HSE06 relaxation and single point, in our DFT code (168 atoms): 20 s on one H200.", "single points in r²SCAN, HSE06, DD-PBE0, HISS, with the search for lower states, in our DFT code (168 atoms): 125 s on one H200.", "single points in HSE06, with the search for lower states, in our DFT code (168 atoms): 38 s on one H200."]}